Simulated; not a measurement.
{"formula": "GaAl2N3", "space_group": "Cm", "property": "self-trapping of a carrier as a small polaron", "of": {"carrier": "hole"}, "method": {"name": "r²SCAN supercell at one k-point, searched from several distortions in PBEsol, with the carrier's self-interaction avoided by taking its energy from an orbital of the distorted, neutral cell and its forces from a run with a twentieth of it, and corrected for the cell's size", "program": "VASP 6.6.1, with our DFT code for the permittivities, and pydefect 0.10.1 for the correction", "known_error": "In 34 cases in oxides and halides, of which only three were free holes, it agreed with measurement on whether a carrier traps itself."}, "notes": ["The remaining notes are on the crystal's structure and ground state.", "The gap in r²SCAN is typically 20 to 30% too narrow, by our tests."], "caution": "Some of these results are doubtful; see the notes after them.", "structure": {"cell": {"a": 11.475, "b": 3.131, "c": 7.414, "beta": 104.81}, "sites": [["Ga", "2a", 0, 0, 0], ["Ga", "2a", 0.3325, 0, 0.6641], ["Al", "2a", 0.0556, 0, 0.6086], ["Al", "2a", 0.3866, 0, 0.2773], ["Al", "2a", 0.6655, 0, 0.3325], ["Al", "2a", 0.7208, 0, 0.945], ["N", "2a", 0.1281, 0, 0.8691], ["N", "2a", 0.1785, 0, 0.4785], ["N", "2a", 0.4621, 0, 0.5367], ["N", "2a", 0.5144, 0, 0.1574], ["N", "2a", 0.7913, 0, 0.2067], ["N", "2a", 0.8451, 0, 0.8202]], "relaxed_in": "r²SCAN", "starting_structure": "a calculated one from the Materials Project"}, "values": {"trapping_energy_eV": null}, "ground_state": {"method": "r²SCAN", "program": "our DFT code", "energy_above_hull_meV_per_atom": 6, "magnetic_order": "none"}, "notes_on_the_results": {"notes": ["The supercell has 96 atoms, and its images lie 9.7 Å apart. In that cell, at one mean-value k-point, away from Γ, VASP relaxed three starting distortions with PBEsol, and then with r²SCAN the lowest that stayed localised and the likeliest that didn't. In r²SCAN, at that k-point, the undistorted cell's highest filled orbital is 82% on N and 18% on Ga, counting only what lies within spheres about the atoms. The hole's level is the energy of the highest filled orbital of the distorted, neutral cell.", "The numbers below aren't settled, and the hole may not be trapped at all, since it is spread over many atoms, and bound only by the correction for the cell's size.", "A localised hole gains only 0.01 eV over a free one at the valence-band top, which is too little to tell whether it traps itself. Its level lies 0.68 eV above that edge, and the distortion costs 0.67 eV of that. In this small cell the hole is on the verge of spreading out, so these numbers are for the lowest-energy structure in which it stayed localised. The true polaron may be a little wider, with a slightly different energy, and its level's depth is less certain than usual.", "22% of its orbital is on one N, with 33% in all on three more N, up to 6.2 Å away. The first N's bond to Al, of 1.89 Å, lengthens by 0.02 Å, and its 3 bonds to Ga, of 1.93 Å, change by between −0.02 and +0.14 Å.", "These energies already include pydefect's correction for the cell's small size, mostly for the ions' polarisation beyond it. It lowers the hole's energy by 0.21 eV and deepens its level by 0.38 eV, but those parts depend on the supercell, and only the totals belong to the crystal. The correction uses a high-frequency permittivity of 4.5 to 4.7 by axis, and a static permittivity of 8.3 to 9.5 by axis.", "Other starting structures left the hole on a single N (one with 3 Al and 1 Ga neighbours), 0.23 eV higher. A lower state may have been missed, since the starting structures covered three of the six sites of N.", "Hopping barrier: not settled, since hops are searched for in PBEsol, which doesn't hold the hole in this state."]}, "run_times": {"this_property": ["Our DFT code, r²SCAN single point (12 atoms, 81 k-points): 15 s on 4 vCPUs (AMD EPYC 7R13).", "Our DFT code, r²SCAN DFPT Γ-point phonons, permittivity and Born charges with their ground state (12 atoms, 81 k-points, further k-points of its own for the field's response): 54 s on 4 vCPUs (Intel Xeon 6975P-C).", "pydefect, finite-size charge corrections, 5 runs: 3 to 4 s each on 4 vCPUs (AMD EPYC), summing to 17 s."]}}